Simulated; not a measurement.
{"formula": "InS", "space_group": "Pnnm", "property": "shifts of the vibrations at Γ with pressure", "method": {"name": "harmonic modes at Γ, from force constants by perturbation theory in r²SCAN, in cells with 2% less and more volume, with the shape and atoms relaxed", "program": "The DFT code, with our own scripts for the modes and their slopes", "known_error": "In our tests on 14 insulators without moments, half of 62 measured slopes, all under 10 cm⁻¹ per GPa, were met within 0.4, and nine in ten within 1.1."}, "notes": ["A Grüneisen parameter is −d ln ν/d ln V, and a slope is that times the frequency over the bulk modulus, both at zero pressure and 0 K.", "Under 50 cm⁻¹ neither a Grüneisen parameter nor a slope counts as a value, since a small error in the forces can change them much.", "In our tests, two codes' Grüneisen parameters differed by up to 0.15 for lines above 170 cm⁻¹, and mostly by up to 0.4 for those from 90 to 150, and none under 90 was compared. For a line near 90 cm⁻¹ that pressure softens fast, they were −5.9 and −4.4.", "Polar modes are taken at their transverse frequencies.", "The remaining notes are on the crystal's structure and ground state.", "The gap in r²SCAN is typically 20 to 30% too narrow, by our tests."], "structure": {"cell": {"a": 4.706, "b": 10.657, "c": 3.964}, "sites": [["In", "4g", 0.124, 0.1194, 0], ["S", "4g", 0.042, 0.6552, 0]], "relaxed_in": "r²SCAN", "starting_structure": "a calculated one from the Materials Project"}, "values": {"highest_mode_slope_cm-1_per_GPa": 0.0, "highest_mode_gruneisen_parameter": 0.0, "least_gruneisen_parameter_of_modes_from_50_cm-1": -0.8, "modes": [{"frequency_cm-1": 41, "symmetry": "B2g", "allowed_in": "Raman", "gruneisen_parameter": null, "slope_cm-1_per_GPa": null, "kinetic_energy_and_motion": "In 81%, S 19%"}, {"frequency_cm-1": 58, "symmetry": "Ag", "allowed_in": "Raman", "gruneisen_parameter": 0.6, "slope_cm-1_per_GPa": 1.8, "kinetic_energy_and_motion": "In 85%, S 15%"}, {"frequency_cm-1": 68, "symmetry": "Au", "allowed_in": "neither Raman nor infrared", "gruneisen_parameter": 0.1, "slope_cm-1_per_GPa": 0.4, "kinetic_energy_and_motion": "In 91%"}, {"frequency_cm-1": 72, "symmetry": "B3g", "allowed_in": "Raman", "gruneisen_parameter": -0.5, "slope_cm-1_per_GPa": -1.7, "kinetic_energy_and_motion": "In 92%"}, {"frequency_cm-1": 84, "symmetry": "B2u", "allowed_in": "infrared", "gruneisen_parameter": -0.8, "slope_cm-1_per_GPa": -3.5, "kinetic_energy_and_motion": "In 88%"}, {"frequency_cm-1": 98, "symmetry": "B3u", "allowed_in": "infrared", "gruneisen_parameter": 1.0, "slope_cm-1_per_GPa": 5.0, "kinetic_energy_and_motion": "In 82%, S 18%"}, {"frequency_cm-1": 99, "symmetry": "B1g", "allowed_in": "Raman", "gruneisen_parameter": -0.5, "slope_cm-1_per_GPa": -2.3, "kinetic_energy_and_motion": "In 83%, S 17%"}, {"frequency_cm-1": 146, "symmetry": "Ag", "allowed_in": "Raman", "gruneisen_parameter": 0.7, "slope_cm-1_per_GPa": 5.0, "kinetic_energy_and_motion": "S 56%, In 44%"}, {"frequency_cm-1": 155, "symmetry": "B1g", "allowed_in": "Raman", "gruneisen_parameter": 0.4, "slope_cm-1_per_GPa": 3.5, "kinetic_energy_and_motion": "In 82%, S 18%"}, {"frequency_cm-1": 194, "symmetry": "B3u", "allowed_in": "infrared", "gruneisen_parameter": 0.39, "slope_cm-1_per_GPa": 3.8, "kinetic_energy_and_motion": "S 69%, In 31%"}, {"frequency_cm-1": 221, "symmetry": "Ag", "allowed_in": "Raman", "gruneisen_parameter": 0.24, "slope_cm-1_per_GPa": 2.8, "kinetic_energy_and_motion": "In 64%, S 36%"}, {"frequency_cm-1": 223, "symmetry": "B2u", "allowed_in": "infrared", "gruneisen_parameter": 0.79, "slope_cm-1_per_GPa": 9.0, "kinetic_energy_and_motion": "S 75%, In 25%"}, {"frequency_cm-1": 227, "symmetry": "B2g", "allowed_in": "Raman", "gruneisen_parameter": -0.53, "slope_cm-1_per_GPa": -6.1, "kinetic_energy_and_motion": "S 81%, In 19%; stretches In–S"}, {"frequency_cm-1": 229, "symmetry": "B1u", "allowed_in": "infrared", "gruneisen_parameter": -0.59, "slope_cm-1_per_GPa": -6.8, "kinetic_energy_and_motion": "S 78%, In 22%; stretches In–S"}, {"frequency_cm-1": 246, "symmetry": "B1g", "allowed_in": "Raman", "gruneisen_parameter": 0.47, "slope_cm-1_per_GPa": 5.8, "kinetic_energy_and_motion": "S 86%"}, {"frequency_cm-1": 273, "symmetry": "B3g", "allowed_in": "Raman", "gruneisen_parameter": 0.1, "slope_cm-1_per_GPa": 1.4, "kinetic_energy_and_motion": "S 92%; stretches In–S"}, {"frequency_cm-1": 275, "symmetry": "Au", "allowed_in": "neither Raman nor infrared", "gruneisen_parameter": 0.06, "slope_cm-1_per_GPa": 0.8, "kinetic_energy_and_motion": "S 91%; stretches In–S"}, {"frequency_cm-1": 285, "symmetry": "B2u", "allowed_in": "infrared", "gruneisen_parameter": -0.2, "slope_cm-1_per_GPa": -2.9, "kinetic_energy_and_motion": "S 91%; stretches In–S"}, {"frequency_cm-1": 289, "symmetry": "B3u", "allowed_in": "infrared", "gruneisen_parameter": 0.17, "slope_cm-1_per_GPa": 2.4, "kinetic_energy_and_motion": "S 92%; stretches In–S"}, {"frequency_cm-1": 312, "symmetry": "Ag", "allowed_in": "Raman", "gruneisen_parameter": 0.28, "slope_cm-1_per_GPa": 4.4, "kinetic_energy_and_motion": "S 93%; stretches In–S"}, {"frequency_cm-1": 338, "symmetry": "B1g", "allowed_in": "Raman", "gruneisen_parameter": 0.0, "slope_cm-1_per_GPa": 0.0, "kinetic_energy_and_motion": "S 79%, In 21%; stretches In–S"}], "bulk_modulus_GPa": 20, "percent_change_of_axes_for_1_percent_of_volume": {"a": 1.01, "b": -0.07, "c": 0.06}}, "ground_state": {"method": "r²SCAN", "program": "dft", "energy_above_hull_meV_per_atom": 0, "magnetic_order": "none"}, "notes_on_the_results": {"notes": ["A separate calculation of its harmonic spectrum, by frozen waves, found no imaginary mode at its own wavevectors.", "The remaining notes are on the crystal's structure and ground state.", "The crystal's relaxation began in space group P2_1/c with 8 atoms in the primitive cell, and ended within 0.03 Å of the higher symmetry of space group Pnnm."]}, "run_times": {"this_property": ["r²SCAN relaxation in a fixed cell, 6 runs (8 atoms, 192 k-points): from 7 s (4 steps) to 17 s (3 steps) on 16 vCPUs, summing to 58 s.", "r²SCAN DFPT Γ-point phonons with their ground state, 3 runs (8 atoms, 80 k-points): 14 to 17 s each on 16 vCPUs (AMD EPYC), summing to 47 s.", "Together these used 28 vCPU-minutes."]}}